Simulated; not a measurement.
{"series": "P vacancy at the dislocations of AlP", "what_changes": "the dislocation", "about": "These values are gathered from the members' own records, and the series may have further members that aren't given here. A pair of members is compared in the methods that have both. The methods disagree on it if two put it in opposite orders, each by more than any stated margin, and it's otherwise too close to tell if one is within that margin. Signs are counted likewise. A percentage is null where the mean size is within the margin. Agreement between methods doesn't show that they're right.", "quantities": [{"quantity": "the binding energy at the best place found, with the Fermi level at mid-gap unless a note says otherwise, in eV (positive for attraction)", "methods_and_checks": ["Plane-wave PAW DFT, on periodic arrays of dislocations 1 to 4 nm apart. r²SCAN relaxed the structures, and the other methods are single points. This kind of calculation missed its small check against measurements. In Si, r²SCAN binds neutral O 44% and neutral B 90% more strongly than measured, and neutral Au 53% more weakly, though measurements average over sites. A weaker check of sites, mostly against images of nitride alloys, passed with 9 of 10: in eight cases in GaN, AlN and diamond (four from one experiment) r²SCAN puts the solute on the observed side of the core, as its size alone would, and in GaN it picks the dislocation that gathers more Al, but not the one that gathers more Mg. Binding energies in other hosts, and the charge levels, are unchecked."], "members": [{"member": "30° Shockley partial (Al core)", "note": "Its charge is +1 at the core and +1 in the perfect crystal. Its Fermi level is 55% of the way up the gap. In HSE06 the clean cell would itself take up charge at that Fermi level, so the neutral line isn't the true reference there. Its record lists other doubts.", "r²SCAN": 1.14, "HSE06": 1.13, "dielectric-dependent r²SCAN hybrid": 1.15}, {"member": "30° Shockley partial (P core)", "note": "Its charge is −1 at the core and +1 in the perfect crystal. In r²SCAN the clean cell would itself take up charge at that Fermi level, so the neutral line isn't the true reference there. Its record lists other doubts.", "r²SCAN": 1.68, "HSE06": 1.42, "dielectric-dependent r²SCAN hybrid": 1.57}], "agreement": {"margin": 0.03, "all methods": {"on_each_member's_sign": {"agree": 2, "disagree": 0}, "on_each_pair's_order": {"agree": 1, "disagree": 0}}, "HSE06 against r²SCAN": {"on_each_member's_sign": {"agree": 2, "disagree": 0}, "on_each_pair's_order": {"agree": 1, "disagree": 0}, "mean_difference": -0.135, "mean_absolute_difference_as_percent_of_the_mean_size": 9.6, "mean_absolute_difference_in_changes_between_members_as_percent_of_their_mean_size": 46.3}, "dielectric-dependent r²SCAN hybrid against r²SCAN": {"on_each_member's_sign": {"agree": 2, "disagree": 0}, "on_each_pair's_order": {"agree": 1, "disagree": 0}, "mean_difference": -0.05, "mean_absolute_difference_as_percent_of_the_mean_size": 4.3, "mean_absolute_difference_in_changes_between_members_as_percent_of_their_mean_size": 22.2}}}]}